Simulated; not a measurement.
{"formula": "AgRhF6", "space_group": "Fm-3m", "property": "magnetocrystalline anisotropy and orbital moments", "method": {"name": "r²SCAN with spin–orbit coupling, by second variation with a local stand-in for r²SCAN's exchange–correlation kernel in the spins' response", "program": "dft", "known_error": "Our tests hardly cover such a crystal, and so don't give its error."}, "notes": ["These values belong to the calculated collinear order, which may well not be the real one, and another order would have others.", "Orbital moments are means over a site's atoms, within atomic spheres, in second variation, and positive where parallel to the atom's spin.", "With 4d and 5d ions we have set three insulators against measurements, whose sizes are uncertain by a factor of two or three. For SrRu₂O₆ and NaOsO₃ r²SCAN gave the measured easy axis, but a smaller size, by up to about five times, or fifteen with canting left out. For (NH₄)₂ReF₆, with rubidium standing in for its ammonium, it gave about twice the size that a powder's susceptibility suggests, and the other sign.", "The finest k-mesh has 3,375 points, with 89 empty bands and a smearing of 0.05 eV.", "The anisotropy is for 0 K, and includes the dipolar energy. We haven't tested the orbital moments against measurements.", "The remaining notes are on the crystal's structure and ground state.", "r²SCAN can choose the wrong magnetic order, or give one to a crystal that really has none."], "caution": "Some of these results are doubtful; see the notes after them.", "structure": {"cell": {"a": 8.369}, "sites": [["Ag", "4a", 0, 0, 0], ["Rh", "4b", 0.5, 0.5, 0.5], ["F", "24e", 0.2746, 0, 0]], "relaxed_in": "r²SCAN", "starting_structure": "a calculated one from the Open Quantum Materials Database"}, "values": {"anisotropy_constant_MJ_per_m3": -8.95, "anisotropy_energy_meV_per_magnetic_atom": -8.2, "easy_plane_at_right_angles_to": "[1 −1 −1]", "direction_is_clear_of_the_known_error": null, "spin_magnetisation_T": 0.16, "orbital_moments_μB": {"spins along [1 −1 −1]": {"Ag": 0.02, "Rh": 0.06, "F": 0.005}, "spins along [110]": {"Ag": 0.036, "Rh": 0.153, "F": 0.012}}}, "ground_state": {"method": "r²SCAN", "program": "dft", "energy_above_hull_meV_per_atom": 63, "magnetic_order": "ferromagnetic", "kind_of_order_is_decided_in_this_method": false}, "notes_on_the_results": {"notes": ["These values may be far off, even in sign, since it is an insulator whose Rh has 3 of one spin's d orbitals, and 1 of the other's, over 80% full. In a 4d or 5d ion with four d electrons, spin–orbit coupling may really cancel the moment.", "Spin–orbit coupling is added to the collinear state by second variation. In r²SCAN the spin moments within atomic spheres are Ag 0.08, Rh 1.02, F 0.10 μB. Without spin–orbit coupling, and on a rough k-mesh, the gap is about 0.2 eV.", "The spins come out lying in the plane at right angles to [1 −1 −1]. Along [1 −1 −1] they cost 8.18 meV per magnetic atom more, so K = −8.95 MJ/m³, to within about 1.57 from the k-points and their smearing. The order has less symmetry than the crystal, and these directions are for one of its domains.", "In meV per magnetic atom, the energy along [110] less that along [1 −1 −1] is made of −8.18 from spin–orbit coupling in second variation and +0.00 from the dipolar fields of every atom's moment, an anion's too (without a sample's shape). Half the change in each element's spin–orbit energy is Ag +1.81, Rh −5.61, F −0.64. That splits what two elements cause together equally between them, and would add up to the first part if second order were exact. Here the shares add up to −4.44, which is far from it, so they are at best a rough guide to which element causes the anisotropy.", "The anisotropy field 2|K|/M would be 141.4 T, but no field, magnetic hardness or energy product is given as a value where μ₀M is under 0.2 T.", "The DFT code's own check of how the spins respond is poor here, so second variation may be far off a self-consistent result.", "The remaining notes are on the crystal's structure and ground state.", "The crystal lies 63 meV per atom above another structure of this formula, one from Alexandria in space group R-3.", "The magnetic order is undecided, since the lowest states are too close to rank with confidence.", "A distortion to a lower symmetry strains the crystal by up to 1.5%, which is averaged out in the structure that is given.", "Without a U, the gap in r²SCAN of a compound with moments on an open d shell can be several times too narrow.", "The ground state leaves out spin–orbit coupling, which is strong on Rh, and can change or remove the moments, and with them the order and any gap."]}, "run_times": {"this_property": ["r²SCAN single point with force-theorem magnetic anisotropy (8 atoms, 5×5×5 k-mesh, spin-polarised): 81 s on 4 vCPUs (Intel Xeon).", "r²SCAN single point with force-theorem magnetic anisotropy, 2 runs (8 atoms, 5×5×5 k-mesh, spin-polarised): 26 s (10×10×10 k-mesh for the non-self-consistent bands) and 44 s (15×15×15 k-mesh for the non-self-consistent bands) on 16 vCPUs (AMD EPYC).", "pymatgen, Ewald sums of magnetic dipoles: 1 s on 4 vCPUs (AMD EPYC).", "Together these used 24 vCPU-minutes."]}}